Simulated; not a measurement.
{"series": "Defects on a site of Ni in orthorhombic NiSi", "what_changes": "the guest", "about": "These values are gathered from the members' own records, and the series may have further members that aren't given here. A pair of members is compared in the methods that have both. The methods disagree on it if two put it in opposite orders, each by more than any stated margin, and it's otherwise too close to tell if one is within that margin. Signs are counted likewise. A percentage is null where the mean size is within the margin. Agreement between methods doesn't show that they're right.", "quantities": [{"quantity": "the relaxation volume, in Å³", "methods_and_checks": ["Plane-wave PAW DFT, from supercells' stresses, with each method on its own lattice. On about 4×4×4 k-points the main method (PBEsol, or RPBE in Fe, Co and Ni) missed 63 measured volumes of solutes and vacancies in elemental metals by just over 25% of their mean size on average, with every clear sign right, which narrowly fails a mark that was set beforehand. It was worst in iron and for both vacancies that were checked, whose contractions came out about twice the measured ones. No compound was checked. The series' departures from straight lines depend on the k-mesh, and are unsure."], "members": [{"member": "Ag on a site of Ni", "PBEsol": 8.8, "r²SCAN": 9.3, "RPBE": 9.7}, {"member": "Al on a site of Ni", "PBEsol": 7.1, "r²SCAN": 7.4, "RPBE": 7.5}, {"member": "Au on a site of Ni", "PBEsol": 9.4, "r²SCAN": 9.8, "RPBE": 10.0}, {"member": "Be on a site of Ni", "PBEsol": -0.4, "r²SCAN": 0.0, "RPBE": -0.4}, {"member": "Cd on a site of Ni", "PBEsol": 12.2, "r²SCAN": 13.0, "RPBE": 13.7}, {"member": "Co on a site of Ni", "PBEsol": -0.7, "r²SCAN": -0.9, "RPBE": -0.9}, {"member": "Cr on a site of Ni", "PBEsol": 3.0, "r²SCAN": 4.4, "RPBE": 3.1}, {"member": "Cu on a site of Ni", "PBEsol": 2.1, "r²SCAN": 2.3, "RPBE": 2.6}, {"member": "Fe on a site of Ni", "PBEsol": -0.3, "r²SCAN": -0.4, "RPBE": -0.5}, {"member": "Ga on a site of Ni", "PBEsol": 7.2, "r²SCAN": 7.6, "RPBE": 8.2}, {"member": "Ge on a site of Ni", "PBEsol": 8.4, "r²SCAN": 9.2, "RPBE": 9.9}, {"member": "Hf on a site of Ni", "PBEsol": 14.6, "r²SCAN": 15.5, "RPBE": 15.9}, {"member": "In on a site of Ni", "PBEsol": 14.5, "r²SCAN": 15.3, "RPBE": 16.2}, {"member": "Ir on a site of Ni", "PBEsol": 6.1, "r²SCAN": 6.2, "RPBE": 5.8}, {"member": "Li on a site of Ni", "PBEsol": 2.4, "r²SCAN": 2.9, "RPBE": 2.9}, {"member": "Mg on a site of Ni", "PBEsol": 9.9, "r²SCAN": 10.3, "RPBE": 10.7}, {"member": "Mn on a site of Ni", "PBEsol": 1.2, "r²SCAN": 1.8, "RPBE": 1.2}, {"member": "Mo on a site of Ni", "PBEsol": 8.7, "r²SCAN": 8.9, "RPBE": 8.6}, {"member": "Nb on a site of Ni", "PBEsol": 11.6, "r²SCAN": 12.3, "RPBE": 12.1}, {"member": "P on a site of Ni", "PBEsol": 7.7, "r²SCAN": 8.6, "RPBE": 8.7}, {"member": "Pd on a site of Ni", "PBEsol": 6.1, "r²SCAN": 6.3, "RPBE": 6.3}, {"member": "Pt on a site of Ni", "PBEsol": 7.0, "r²SCAN": 7.1, "RPBE": 7.0}, {"member": "Rh on a site of Ni", "PBEsol": 4.9, "r²SCAN": 5.0, "RPBE": 4.7}, {"member": "Ru on a site of Ni", "PBEsol": 5.4, "r²SCAN": 5.4, "RPBE": 5.0}, {"member": "S on a site of Ni", "PBEsol": 9.9, "r²SCAN": 11.5, "RPBE": 11.4}, {"member": "Sb on a site of Ni", "PBEsol": 17.0, "r²SCAN": 18.0, "RPBE": 19.2}, {"member": "Sc on a site of Ni", "PBEsol": 13.0, "r²SCAN": 14.1, "RPBE": 14.4}, {"member": "Si on a site of Ni", "PBEsol": 5.1, "r²SCAN": 5.7, "RPBE": 5.8}, {"member": "Sn on a site of Ni", "PBEsol": 15.7, "r²SCAN": 16.6, "RPBE": 17.5}, {"member": "Ti on a site of Ni", "PBEsol": 8.6, "r²SCAN": 9.4, "RPBE": 9.3}, {"member": "W on a site of Ni", "PBEsol": 9.3, "r²SCAN": 9.5, "RPBE": 9.2}, {"member": "Y on a site of Ni", "PBEsol": 21.8, "r²SCAN": 22.6, "RPBE": 23.1}, {"member": "Zn on a site of Ni", "PBEsol": 5.2, "r²SCAN": 5.6, "RPBE": 6.1}, {"member": "Zr on a site of Ni", "PBEsol": 15.4, "r²SCAN": 16.6, "RPBE": 16.6}, {"member": "a vacancy of Ni", "PBEsol": -4.5, "r²SCAN": -4.2, "RPBE": -4.7}, {"member": "vanadium on a site of Ni", "PBEsol": 5.4, "r²SCAN": 6.1, "RPBE": 5.6}], "agreement": {"margin": 0.7, "all methods": {"on_each_member's_sign": {"agree": 33, "disagree": 0, "too_close_to_tell": 3}, "on_each_pair's_order": {"agree": 563, "disagree": 0, "too_close_to_tell": 67}}, "r²SCAN against PBEsol": {"on_each_member's_sign": {"agree": 33, "disagree": 0, "too_close_to_tell": 3}, "on_each_pair's_order": {"agree": 572, "disagree": 0, "too_close_to_tell": 58}, "mean_difference": 0.556, "mean_absolute_difference_as_percent_of_the_mean_size": 7.1, "mean_absolute_difference_in_changes_between_members_as_percent_of_their_mean_size": 7.5}, "RPBE against PBEsol": {"on_each_member's_sign": {"agree": 33, "disagree": 0, "too_close_to_tell": 3}, "on_each_pair's_order": {"agree": 566, "disagree": 0, "too_close_to_tell": 64}, "mean_difference": 0.631, "mean_absolute_difference_as_percent_of_the_mean_size": 9.0, "mean_absolute_difference_in_changes_between_members_as_percent_of_their_mean_size": 12.8}}}]}